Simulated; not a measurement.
{"formula": "C10H18CaO5", "space_group": "P-1", "property": "Seebeck coefficient against doping and temperature", "of": {"carriers": "holes"}, "method": {"name": "Boltzmann equation at a constant relaxation time, on r²SCAN's bands with spin–orbit coupling and without rVV10", "program": "The DFT code and BoltzTraP2 26.3.1", "known_error": "In our only tests with gaps over 1 eV in r²SCAN, on three oxides and TiCoSb, whose gaps reach 2.2 eV, it fell short of all 14 measured coefficients, typically by a third. Our checks add no k-points between the lines that a note describes, so a value can occasionally be off by several times what they show, above all where many bands cross near an edge, as in a supercell."}, "notes": ["Each mass is that of one parabolic band with as many holes and the same conductivity or Seebeck coefficient.", "The values without an axis are for grains of all orientations side by side. In so low a symmetry the axes are the conductivity's principal ones, which are found anew at each doping and temperature.", "While one sign of carrier conducts, the coefficient depends on how the relaxation time changes with energy, and not on its length. The second set of values has scattering in proportion to the density of states, which in doped crystals missed measurements by more, nearly always falling short, and sometimes had the wrong sign.", "Doping only moves the Fermi level in the static crystal's bands, which is crude at 10²¹ per cm³. Phonon drag and polarons are left out, and whether the crystal can be so doped or so heated isn't calculated.", "The remaining notes are on the crystal's structure and ground state.", "The gap in r²SCAN+rVV10 is typically 20 to 30% too narrow, by our tests."], "caution": "Some of these results are doubtful; see the notes after them.", "values": {"net_doping_per_cm3": [1e+18, 1e+19, 1e+20, 1e+21], "seebeck_coefficient_microvolt_per_K": {"300 K": [834, 635, 437, 244], "600 K": [883, 684, 486, 286], "900 K": [891, 693, 494, 293]}, "seebeck_coefficient_with_scattering_by_density_of_states_microvolt_per_K": {"300 K": [871, 673, 475, 277], "600 K": [900, 701, 503, 301], "900 K": [909, 710, 512, 310]}, "seebeck_coefficient_by_axis_microvolt_per_K": {"best conducting": {"300 K": [824, 626, 427, 230], "600 K": [null, null, null, null], "900 K": [null, null, null, null]}, "second": {"300 K": [843, 644, 447, 259], "600 K": [836, 637, 438, 232], "900 K": [839, 640, 441, 239]}, "third": {"300 K": [867, 669, 471, 278], "600 K": [896, 698, 499, 297], "900 K": [903, 705, 506, 304]}}, "conductivity_over_relaxation_time_1e18_per_ohm_m_s": {"300 K": [0.00058, 0.0058, 0.058, 0.56], "600 K": [0.00065, 0.0065, 0.065, null], "900 K": [null, null, null, null]}, "conductivity_over_relaxation_time_by_axis_1e18_per_ohm_m_s": {"best conducting": {"300 K": [0.00099, 0.0099, 0.099, 0.95], "600 K": [null, null, null, null], "900 K": [null, null, null, null]}, "second": {"300 K": [0.00062, 0.0062, 0.062, 0.61], "600 K": [0.00061, 0.0061, 0.061, 0.59], "900 K": [0.00049, 0.0049, 0.049, 0.47]}, "third": {"300 K": [0.00012, 0.0012, 0.012, 0.13], "600 K": [0.00016, 0.0016, 0.016, 0.17], "900 K": [0.00018, 0.0018, 0.018, 0.18]}}, "fermi_level_below_the_valence_band_top_eV": {"300 K": [-0.2, -0.14, -0.08, -0.02], "600 K": [-0.43, -0.31, -0.19, -0.07], "900 K": [-0.67, -0.49, -0.31, -0.13]}, "conductivity_mass_in_electron_masses": {"300 K": [49, 49, 49, 50], "600 K": [44, 44, 44, null], "900 K": [null, null, null, null]}, "seebeck_mass_in_electron_masses": {"300 K": [14, 14, 14, 14], "600 K": [10, 10, 10, 9.8], "900 K": [7.2, 7.2, 7.2, 6.9]}, "highest_power_factor_over_relaxation_time_1e10_W_per_m_K2_s": {"300 K": 3.3, "600 K": null, "900 K": null}, "doping_at_that_power_factor_per_cm3": {"300 K": 1e+21, "600 K": null, "900 K": null}, "seebeck_coefficient_at_that_power_factor_microvolt_per_K": {"300 K": 244, "600 K": null, "900 K": null}, "gap_of_these_bands_eV": 5.7}, "structure": {"cell": {"a": 5.872, "b": 6.712, "c": 15.573, "alpha": 71.84, "beta": 85.34, "gamma": 81.05}, "sites": [["Ca", "2i", 0.0998, 0.2734, 0.4488], ["H", "2i", -0.0437, 0.858, 0.2069], ["H", "2i", 0.0324, 0.759, 0.8929], ["H", "2i", -0.0077, 0.8116, 0.049], ["H", "2i", 0.0743, 0.7113, 0.7356], ["H", "2i", 0.2036, 0.5154, 0.9378], ["H", "2i", 0.1394, 0.618, 0.2493], ["H", "2i", 0.166, 0.569, 0.0937], ["H", "2i", 0.2379, 0.4653, 0.7813], ["H", "2i", 0.2368, 1.0496, 0.2554], ["H", "2i", 0.3165, 0.9425, 0.9411], ["H", "2i", 0.3617, 0.8879, 0.7862], ["H", "2i", 0.2743, 0.9981, 0.0963], ["H", "2i", 0.4206, 0.8096, 0.2929], ["H", "2i", 0.3688, 0.374, 0.5691], ["H", "2i", 0.5297, 0.643, 0.8305], ["H", "2i", 0.4885, 0.699, 0.9856], ["H", "2i", 0.4511, 0.7565, 0.1393], ["H", "2i", 0.4681, 0.7042, 0.5014], ["C", "2i", 0.1226, 0.8265, 0.3753], ["C", "2i", 0.2116, 0.6851, 0.9064], ["C", "2i", 0.1375, 0.7883, 0.218], ["C", "2i", 0.172, 0.7388, 0.062], ["C", "2i", 0.2511, 0.6345, 0.7513], ["C", "2i", 0.2391, 0.8785, 0.2827], ["C", "2i", 0.309, 0.7728, 0.9726], ["C", "2i", 0.3515, 0.7189, 0.8176], ["C", "2i", 0.2704, 0.8278, 0.1275], ["C", "2i", 0.3881, 0.6575, 0.6628], ["O", "2i", 0.0906, 0.6378, 0.4158], ["O", "2i", 0.0587, 0.9705, 0.4121], ["O", "2i", 0.2865, 0.6279, 0.5988], ["O", "2i", 0.4053, 0.2572, 0.5434], ["O", "2i", 0.4103, 0.3017, 0.3436]], "relaxed_in": "r²SCAN+rVV10", "starting_structure": "a measured one from the Crystallography Open Database"}, "ground_state": {"method": "r²SCAN+rVV10", "program": "dft", "energy_above_hull_meV_per_atom": 56, "magnetic_order": "none"}, "notes_on_the_results": {"notes": ["The holes are so heavy that they may hop rather than move in bands, which the calculation assumes.", "The bands have a gap of 5.70 eV, against a gap of 5.70 eV without spin–orbit coupling.", "The sums count the calculated bands' states within 1.2 eV of the band edges, with BoltzTraP2's limit on the Fermi function's argument (fd._FD_XMAX) set to 60. For the second set, our script finds the mean squared velocity at each energy in bins of 0.005 meV, on up to eight randomly shifted k-meshes.", "BoltzTraP2 interpolated the bands from 418 k-points that symmetry leaves distinct, and misses further points near the edges by about 1 meV. The crystal's lattice planes lie up to 14.8 Å apart, so each k-point near a band edge was put on a line of 16 across the zone, at right angles to those planes. As a check, the sums were repeated with lines of half as many, and with a Fourier series that is smoother from one line to the next, each time with other random shifts. That changes the given tables of Seebeck coefficients and conductivities by 5% or less, with a coefficient's size taken as at least 86 μV/K and at most 500. Any that it changes by over 5%, or doesn't give, is null, as is an axis's coefficient wherever its conductivity is. So is any mass or power factor that rests on one, or itself changes by over 10%, or whose best doping isn't settled.", "The highest power factor is sought among the dopings of 10¹⁷ to 10²¹ per cm³ that give the coefficient the carriers' own sign, and leave the Fermi level within 0.5 eV of the gap. At 300 K it is still rising at one of those limits.", "The remaining notes are on the crystal's structure and ground state.", "The crystal's relaxation moved far from the starting structure.", "Its volume ends 7% smaller than in the measured structure from which it began."]}, "run_times": {"this_property": ["r²SCAN single point, 2 runs (68 atoms): 20 s (18 k-points) and 22 s (72 k-points) on 16 vCPUs.", "r²SCAN single point with band energies, 2 runs (68 atoms, 18 k-points): 19 s (bands at 38 k-points) and 27 s (bands at 83 k-points) on 16 vCPUs (AMD EPYC).", "r²SCAN+SOC single point with band energies, 2 runs (68 atoms, 18 k-points): 77 s (bands at 38 k-points) and 90 s (bands at 56 k-points) on 16 vCPUs (Intel Xeon).", "r²SCAN+SOC single point with band energies, 2 runs (68 atoms, 18 k-points, bands at 183 k-points): 2.6 to 2.7 min each on 16 vCPUs (Intel Xeon).", "BoltzTraP2, band interpolation and Boltzmann transport, 3 runs (68 atoms, 21 bands): from 20 s (210 irreducible k-points) to 50 s (418 irreducible k-points) on 4 vCPUs (AMD EPYC), summing to 1.9 min.", "Together these used 2.7 vCPU-hours."]}}